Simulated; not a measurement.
{"formula": "Mg2RhPd", "space_group": "P4/mmm", "property": "relaxed structure and formation energy", "method": {"name": "r²SCAN", "program": "dft", "known_error": "On alloys and other crystals with few anions or none in our tests, it missed measured formation enthalpies by 0.05 eV per atom and volumes by 1.5% on average. Its competing phases and elements may have used any of our builds. Put on one zero, their energies agreed within 0.13 meV per atom in nine of ten, but about one magnetic run in fifty ended in another state."}, "notes": ["A learned potential took the relaxation's first steps, and DFT finished it. No distortion of lower symmetry was looked for, except any that an order of spins or orbitals brings, so the crystal may be unstable against one.", "The hull is built from a list of measured and predicted phases of these elements, in the same method. Most of those were relaxed by a learned potential and then loosely by DFT, which in a few left the potential's cell as it was.", "In our tests the cohesive energies of 22 transition metals missed by 0.4 eV per atom on average, and a compound carries its elements' errors in proportion.", "The states at the Fermi level are averaged over about 0.1 eV.", "The formation energy is relative to hcp Mg, fcc Rh and fcc Pd (ferromagnetic in r²SCAN, unlike the real metal; the moments lower that metal by about 10 meV per Pd atom)."], "structure": {"cell": {"a": 3.124, "c": 6.211}, "sites": [["Mg", "2g", 0, 0, 0.2406], ["Rh", "1c", 0.5, 0.5, 0], ["Pd", "1d", 0.5, 0.5, 0.5]], "relaxed_in": "r²SCAN", "before_relaxation": {"source": "a calculated one from the Open Quantum Materials Database", "space_group": "P4/mmm", "cell": {"a": 3.147, "c": 6.273}, "sites": [["Mg", "2g", 0, 0, 0.2409], ["Rh", "1c", 0.5, 0.5, 0], ["Pd", "1d", 0.5, 0.5, 0.5]]}}, "values": {"formation_energy_eV_per_atom": -0.634, "energy_above_hull_meV_per_atom": 0, "cohesive_energy_eV_per_atom": 3.87, "band_gap_eV": 0.0, "states_at_fermi_level_per_eV_per_atom": 0.25, "unenhanced_sommerfeld_coefficient_mJ_per_K2_per_mol_of_atoms": 0.58, "density_g_per_cm3": 7.07, "volume_Å3_per_atom": 15.15, "magnetic_order": "none", "dimensions_of_bonding": 3, "is_polar": false, "nearest_neighbours_Å": {"Mg–Rh": 2.67, "Mg–Pd": 2.73}, "neighbours": {"Mg": "4 Rh at 2.67 Å, 4 Pd at 2.73 Å and 5 Mg (1 at 2.99 and 4 at 3.12 Å)", "Rh": "8 Mg at 2.67 Å, 2 Pd at 3.11 Å and 4 Rh at 3.12 Å", "Pd": "8 Mg at 2.73 Å, 2 Rh at 3.11 Å and 4 Pd at 3.12 Å"}, "lowest_mixture_of_other_formulas": [{"formula": "Mg3Rh2Pd", "space_group": "Cmmm", "share_of_atoms": 0.5, "formation_energy_eV_per_atom": -0.58, "structure_is_from": "Alexandria"}, {"formula": "Mg3RhPd2", "space_group": "Cmmm", "share_of_atoms": 0.5, "formation_energy_eV_per_atom": -0.676, "structure_is_by_analogy": true}], "energy_above_that_mixture_meV_per_atom": -6}, "notes_on_the_results": {"notes": ["Another structure of this formula, one from the Materials Project in space group Fm-3m, lies 1 meV per atom above the crystal, which counts as a tie, and has nearly the same volume.", "No lower state came from starting with parallel spins."]}, "run_times": {"relaxation_and_ground_state": ["The learned potential PET-MAD, first guess at the structure, which DFT may not use (4 atoms): 14 s on 4 vCPUs (AMD EPYC).", "r²SCAN single point, 4 runs (4 atoms): from 5 s to 9 s (both of those: 512 k-points, spin-polarised, light settings) on 4 vCPUs, summing to 26 s.", "r²SCAN relaxation (4 atoms, 576 k-points, 4 steps): 10 s on 4 vCPUs (AMD EPYC).", "r²SCAN relaxation (4 atoms, 3,388 k-points, 5 steps): 13 s on 16 vCPUs (AMD EPYC).", "r²SCAN single point with band energies (4 atoms, 810 k-points, bands at 325 k-points): 10 s on 4 vCPUs (AMD EPYC).", "Together these used 7.5 vCPU-minutes."]}}